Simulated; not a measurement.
{"formula": "NaZn(OH)3·3H2O", "space_group": "P-1", "property": "band gap under pressure", "method": {"name": "r²SCAN+rVV10, from cells of slightly less and more volume with the shape and atoms relaxed, at 0 K", "program": "dft", "known_error": "In our tests of r²SCAN on nine mostly stiff crystals without moments, the gap's dE/d ln V was on average 1.0 eV from the measured one and its dE/dP 7 meV per GPa, though a soft crystal's error per GPa can be many times that."}, "notes": ["Its molecules, chains or layers are only weakly bound to one another, so the modulus, and any slope per GPa, is rough.", "The remaining notes are on the crystal's structure and ground state.", "The gap in r²SCAN+rVV10 is typically 20 to 30% too narrow, by our tests."], "structure": {"cell": {"a": 3.275, "b": 7.987, "c": 10.996, "alpha": 94.8, "beta": 97.84, "gamma": 94.31}, "sites": [["Na", "2i", 0.1912, 0.2143, 0.2737], ["Zn", "2i", 0.2321, 0.4131, 0.8268], ["O", "2i", 0.1507, 0.3361, 0.649], ["O", "2i", 0.2455, 0.9774, 0.3772], ["O", "2i", 0.2346, 0.6625, 0.5934], ["O", "2i", 0.2344, 0.4533, 0.1501], ["O", "2i", 0.2222, 0.2295, 0.9336], ["O", "2i", 0.3872, 0.8995, 0.8626], ["H", "2i", 0.0651, 0.8121, 0.071], ["H", "2i", 0.1119, 0.8611, 0.3652], ["H", "2i", 0.0979, 0.6699, 0.5093], ["H", "2i", 0.1961, 0.5423, 0.607], ["H", "2i", 0.1995, 0.3813, 0.0722], ["H", "2i", 0.3409, 0.0181, 0.8821], ["H", "2i", 0.5317, 0.9711, 0.4111], ["H", "2i", 0.42, 0.3134, 0.6285], ["H", "2i", 0.5242, 0.8585, 0.9382]], "relaxed_in": "r²SCAN+rVV10", "starting_structure": "a calculated one from the Materials Project"}, "values": {"gap_slope_with_pressure_meV_per_GPa": 61.4, "gap_slope_with_log_volume_eV": -1.83, "least_direct_gap_slope_with_log_volume_eV": -1.86, "hydrostatic_bulk_modulus_GPa": 29.8}, "ground_state": {"method": "r²SCAN+rVV10", "program": "dft", "energy_above_hull_meV_per_atom": 8, "band_gap_eV": 4.15, "magnetic_order": "none"}, "notes_on_the_results": {"notes": ["With 2% less and more volume (steps of 0.02 in ln V), and the shape and atoms relaxed, the pressure changes by +0.62 and −0.57 GPa, which is a bulk modulus of 29.8 GPa. Each 1% of volume changes a by 0.35%, b by 0.20% and c by 0.45%, and the angles too.", "The r²SCAN+rVV10 gap changes by +36 meV when squeezed and by −38 meV when stretched, so dE/d ln V is −1.83 eV and dE/dP is 61.4 meV per GPa.", "The least direct gap changes by +36 meV when squeezed and by −38 meV when stretched, so its dE/d ln V is −1.86 eV and its dE/dP is 62.4 meV per GPa."]}, "run_times": {"this_property": ["r²SCAN+rVV10 relaxation in a fixed cell, 11 runs (34 atoms, 144 k-points): from 20 s (1 step) to 50 s (6 steps) on 16 vCPUs (AMD EPYC), summing to 6.0 min.", "r²SCAN+rVV10 single point with band energies, 3 runs (34 atoms): from 9 s (32 k-points, bands at 53 k-points) to 10 s (32 k-points, bands at 57 k-points) on 16 vCPUs (AMD EPYC), summing to 29 s.", "Together these used 1.7 vCPU-hours."]}}